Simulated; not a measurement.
{"formula": "TiFe6Ge", "space_group": "P4/mmm", "property": "plasma frequency and Fermi velocity", "method": {"name": "r²SCAN", "program": "The DFT code and BoltzTraP2 26.3.1", "known_error": "In our tests on 28 metals, its plasma frequencies missed the measured ones by 13% in the median and were mostly too high, most of all in the magnets Fe and FeSn, at 1.7 and 2.6 times the measured."}, "notes": ["BoltzTraP2 interpolated the bands from 468 irreducible k-points. The sums over the Fermi surface are at 300 K, without spin–orbit coupling. The plasma frequency is Drude's, unscreened. All electrons are taken to have one mean free path λ, which isn't calculated. Correlations that make electrons heavier are left out.", "These are the figures of the magnetic order that is given, and can change much with that order.", "The remaining notes are on the crystal's structure and ground state.", "r²SCAN puts the magnetic metals Cr, Fe and Co too low in energy beside many of their compounds, so one that has been made can seem unstable, most of all where that element is among its competing phases.", "r²SCAN can give a metal moments that are too large, or that the real one lacks, and can choose the wrong order."], "structure": {"cell": {"a": 4.131, "c": 5.777}, "sites": [["Ti", "1a", 0, 0, 0], ["Fe", "1b", 0, 0, 0.5], ["Fe", "1c", 0.5, 0.5, 0], ["Fe", "4i", 0, 0.5, 0.2515], ["Ge", "1d", 0.5, 0.5, 0.5]], "relaxed_in": "r²SCAN", "starting_structure": "a calculated one from the Open Quantum Materials Database"}, "values": {"plasma_frequency_eV": 3.96, "rms_fermi_velocity_1e5_m_per_s": 3.53, "resistivity_times_mean_free_path_1e-16_ohm_m2": 14.1, "lowest_plasma_frequency_eV": 3.34, "highest_plasma_frequency_eV": 4.23, "resistivity_times_mean_free_path_along_best_axis_1e-16_ohm_m2": 12.7, "resistivity_times_mean_free_path_along_worst_axis_1e-16_ohm_m2": 18.3, "spin_polarisation_of_current_percent": 64}, "ground_state": {"method": "r²SCAN", "program": "dft", "energy_above_hull_meV_per_atom": 96, "magnetic_order": "ferrimagnetic"}, "notes_on_the_results": {"notes": ["The plasma frequency is 4.23 eV in the ab plane and 3.34 along c, with a root mean square of 3.96.", "The resistivity times λ is 12.7 × 10⁻¹⁶ Ω m² in the ab plane and 18.3 along c, with a harmonic mean of 14.1.", "The mean plasma frequency is 3.58 eV for the majority spin and 1.68 eV for the minority spin, which add in squares. In these sums the two spins have 0.17 and 0.42 states per eV and atom, with root-mean-square velocities of 6.00 and 1.77 × 10⁵ m/s. With one relaxation time, the current's spin polarisation is 64%, in favour of the majority spin."]}, "run_times": {"this_property": ["r²SCAN single point with band energies, 5 runs (8 atoms, 864 k-points, spin-polarised): from 12 s (bands at 84 k-points) to 55 s (bands at 468 k-points) on 16 vCPUs, summing to 2.1 min.", "BoltzTraP2, band interpolation and Boltzmann transport, 3 runs (8 atoms): from 17 s (14 bands, 84 irreducible k-points) to 23 s (14 bands, 468 irreducible k-points) on 4 vCPUs (AMD EPYC), summing to 57 s.", "Together these used 37 vCPU-minutes."]}}